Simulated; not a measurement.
{"material": "amorphous SiO₂/largely crystalline HfO₂ with an oxide layer of 75% Ta and 25% Al", "family": "dipole layers between amorphous silica and largely crystalline hafnia", "design": {"dopant": "Al", "codopant": "Ta", "share": 75}, "added_cations_1e14_per_cm2": {"Al": 1.81, "Ta": 5.44}, "method": "Learned potentials made this structure. NEP89 quenched the two films, and PET-MAD relaxed them, and then, with every mass set to 25 u, melted the middle of the stack at 5000 K, held it at 3200 K for 4.5 ps, cooled it to 1400 K in 9 ps and then to 100 K, and relaxed it. r²SCAN at 500 eV (PAW, Γ point, dipole correction) then relaxed it for up to 12 steps, towards 0.12 eV/Å. Atoms tagged 0 stayed where the potentials put them, and those tagged 2 moved as one body. The undoped stacks' and crystalline oxides' values were calculated beforehand in the DFT code, with the same PAW files. A threshold shift is the vacuum step of a blank, which is the same stack with a layer of HfO₂, less this stack's.", "check_against_measurements": "This method missed its check: for six elements, differences between mean shifts were 0.32 V off, where 0.25 was allowed and predicting no change gives 0.44. That supports a large change's direction, and not its size. The other quantities are unchecked. Measured with Al alone, in other stacks: +40 mV for each 10¹⁴/cm² (Suarez-Segovia et al., IEEE Electron Device Letters), and +0.12 V for 0.56 nm of its oxide (Zheng et al., IEEE Transactions on Electron Devices, 2022).", "limits": "There is no silicon channel, gate metal or fixed charge, and the layer was put at the interface by hand. The potentials have no explicit long-range electrostatics. PET-MAD's energies favour large dipoles more than r²SCAN's do, so it probably exaggerates differences between layers. The slab's free faces can set its gap. The melt's height is fixed by an assumed volume for each oxide, which the added thickness mostly repeats.", "note": "This is one small glass. Its step scatters from glass to glass by 0.6 to 1.2 V, depending on the layer, so only the mean of many is a prediction. A state's shares are as the DFT code divides it among the atoms, and another division would give other shares.", "zero_of_the_shifts": "The blank only adds HfO₂ to HfO₂, which should shift nothing, yet its vacuum step lies 0.26 ± 0.05 V from that of the stack with no layer, for an unknown cause. So the zero of these shifts is unsure by about that much, and those from the blank were mostly more negative than the measured ones.", "threshold_shift_of_all_cells_V": {"mean": 0.017, "standard_error": 0.079, "cells": 126, "mean_from_the_stack_with_no_layer": 0.278}, "r2SCAN": {"vacuum_step_hafnia_less_silica_eV": -0.376, "slab_gap_eV": 4.118, "highest_filled_state_shares": {"O": 0.94, "Si": 0.0, "Hf": 0.05, "Ta": 0.0, "Al": 0.0}, "lowest_empty_state_shares": {"O": 0.37, "Si": 0.0, "Hf": 0.08, "Ta": 0.55, "Al": 0.0}, "threshold_shift_V": -0.078, "largest_force_left_eV_per_angstrom": 0.673, "dopants": {"Al": {"effective_coordination_number": 3.99, "oxygen_bond_angstrom": 1.753, "share_of_its_oxygens_on_Si": 0.25, "share_of_its_oxygens_on_Hf": 0.5}, "Ta": {"effective_coordination_number": 4.61, "oxygen_bond_angstrom": 1.914, "share_of_its_oxygens_on_Si": 0.19, "share_of_its_oxygens_on_Hf": 0.63}}, "Si_O_Si_bridges": 43, "oxygens_on_one_Si": 10, "O_O_bonds": 0}, "structure_from_the_learned_potentials": {"cell_angstrom": [10.5, 10.5, 30.0], "elements": "O O Si Si Si O O O Si O O Si O O Si O Si O Si Si O O O O O Si O Si O O O O Si O Si Si O O Si O O O O Si O O O O O O Si O O Si O O O O O O Si O Si O Si Si O O O Si Si O O O O O O O Hf O O Hf O Hf O Hf Hf O Hf O Hf Hf O O Hf O O O Hf O O O O O O Hf O O Hf O O Hf O O Hf O Hf O Hf O Hf Hf Hf O Hf O Hf O O O Hf O O O O O O O O O Hf O O Hf O Ta O O Ta O O O O O O Ta O O O Al O O Ta O O Ta Ta Al O O", "tags": "11100011100110011011101000011110000000100010011110101111001111101011100022111121112122111221121122212221122111211111211112212211121212112211111211111111111111111111111111", "positions_angstrom": [[4.384, 1.806, 12.348], [8.727, 9.382, 10.961], [1.341, 6.723, 11.338], [5.177, 0.056, 7.052], [10.236, 8.836, 7.438], [8.065, 0.122, 8.751], [2.2, 2.875, 13.034], [1.856, 9.834, 10.138], [5.78, 2.17, 11.635], [1.141, 4.42, 7.831], [4.697, 5.555, 5.871], [2.801, 1.658, 12.184], [6.865, 2.334, 12.836], [2.021, 5.082, 5.467], [1.091, 3.98, 6.265], [0.012, 7.251, 12.097], [2.762, 9.439, 11.404], [6.965, 6.523, 7.015], [9.313, 10.306, 9.752], [4.897, 4.678, 9.746], [2.466, 7.877, 11.725], [5.476, 10.496, 8.615], [1.271, 6.407, 9.727], [4.266, 1.364, 6.653], [8.49, 2.088, 7.022], [3.159, 6.142, 5.997], [2.283, 10.496, 5.681], [5.611, 10.076, 10.137], [1.692, 5.266, 11.967], [2.278, 1.885, 10.656], [7.556, 7.152, 11.791], [9.384, 10.019, 6.642], [2.674, 8.983, 6.195], [4.204, 9.258, 6.772], [2.622, 1.268, 6.665], [8.585, 3.684, 6.678], [8.774, 4.814, 7.859], [2.877, 6.382, 7.584], [1.504, 0.846, 9.69], [6.706, 0.15, 6.446], [2.934, 7.616, 5.313], [1.292, 8.655, 7.026], [0.789, 6.872, 15.204], [8.154, 0.487, 7.173], [1.854, 2.555, 6.086], [8.255, 6.999, 9.376], [3.275, 4.686, 9.493], [5.482, 3.38, 10.57], [5.312, 5.989, 10.661], [9.471, 7.399, 7.245], [1.692, 4.365, 13.299], [7.084, 4.106, 6.088], [2.492, 3.307, 18.963], [7.2, 1.49, 14.206], [6.302, 0.842, 10.859], [5.374, 7.643, 12.933], [10.009, 3.853, 5.832], [5.543, 4.683, 8.235], [3.292, 7.678, 15.358], [6.932, 10.359, 13.937], [7.827, 8.065, 10.51], [4.288, 9.973, 14.685], [2.391, 6.371, 15.358], [2.164, 1.002, 8.225], [6.096, 6.435, 12.031], [2.068, 5.464, 8.648], [10.369, 1.043, 9.934], [4.29, 9.692, 10.982], [8.795, 1.627, 14.546], [8.352, 6.4, 7.877], [6.032, 5.204, 6.761], [10.206, 9.215, 9.018], [9.294, 3.262, 23.042], [1.788, 10.123, 22.424], [1.694, 1.749, 20.874], [9.331, 1.319, 20.916], [6.419, 8.697, 10.086], [2.257, 5.783, 16.863], [3.231, 8.523, 22.872], [10.208, 5.077, 21.336], [4.835, 3.261, 20.116], [8.789, 8.616, 18.972], [9.873, 8.606, 24.687], [5.868, 3.67, 21.832], [1.819, 1.528, 24.348], [3.0, 1.486, 22.686], [9.924, 7.667, 13.949], [4.803, 5.593, 21.693], [6.435, 3.665, 16.61], [4.048, 3.305, 22.838], [8.605, 1.343, 22.838], [0.412, 10.496, 20.721], [5.064, 9.265, 19.986], [6.729, 4.679, 23.583], [5.904, 10.395, 21.722], [9.752, 3.179, 19.303], [9.685, 6.956, 22.801], [7.131, 7.669, 24.613], [5.856, 6.543, 23.662], [5.939, 5.432, 15.563], [9.799, 10.098, 22.547], [1.424, 3.478, 22.549], [1.9, 8.574, 24.502], [6.649, 1.876, 22.274], [9.73, 1.703, 16.924], [0.545, 6.849, 24.262], [1.642, 6.738, 22.563], [4.708, 1.235, 18.138], [6.292, 7.408, 20.516], [2.336, 5.199, 20.657], [1.811, 4.953, 24.571], [5.934, 6.527, 17.328], [9.924, 10.394, 18.906], [7.558, 9.0, 20.975], [8.612, 1.506, 18.88], [8.074, 4.017, 15.124], [8.638, 5.166, 22.803], [6.29, 2.034, 15.442], [0.877, 3.642, 20.424], [1.667, 10.057, 16.251], [0.776, 6.777, 20.672], [2.942, 5.099, 22.863], [0.431, 3.311, 24.243], [8.438, 6.811, 19.822], [8.301, 8.466, 23.208], [9.815, 1.346, 24.53], [3.142, 8.578, 19.075], [6.205, 5.635, 19.461], [7.415, 3.043, 18.242], [7.298, 10.259, 23.206], [4.101, 4.948, 19.387], [9.835, 5.137, 24.583], [1.537, 7.422, 18.697], [5.315, 8.314, 22.425], [7.309, 6.763, 22.216], [10.372, 8.54, 20.467], [3.861, 6.689, 23.924], [4.226, 10.447, 23.11], [4.234, 9.338, 17.444], [6.749, 0.705, 19.81], [8.323, 4.83, 19.267], [2.723, 8.121, 20.959], [4.222, 1.076, 20.998], [0.607, 10.196, 24.136], [9.891, 9.529, 14.621], [5.931, 10.185, 18.383], [2.337, 0.012, 19.228], [7.638, 10.416, 17.634], [5.742, 8.933, 14.295], [4.86, 4.547, 17.56], [10.281, 4.568, 16.618], [6.156, 8.095, 15.852], [2.678, 5.179, 14.317], [6.418, 5.158, 12.909], [2.406, 0.089, 12.549], [9.818, 3.254, 15.342], [0.185, 4.227, 13.939], [9.699, 7.709, 17.403], [4.314, 6.938, 18.744], [3.256, 9.348, 15.95], [7.677, 4.232, 21.108], [8.329, 6.784, 14.412], [0.075, 0.402, 15.732], [7.624, 5.458, 17.424], [0.774, 1.841, 14.895], [3.396, 1.669, 19.418], [0.45, 6.272, 17.38], [7.244, 5.432, 14.4], [0.063, 5.477, 19.035], [6.739, 8.209, 18.483]]}, "structure_after_r2SCAN": {"cell_angstrom": [10.5, 10.5, 30.0], "elements": "O O Si Si Si O O O Si O O Si O O Si O Si O Si Si O O O O O Si O Si O O O O Si O Si Si O O Si O O O O Si O O O O O O Si O O Si O O O O O O Si O Si O Si Si O O O Si Si O O O O O O O Hf O O Hf O Hf O Hf Hf O Hf O Hf Hf O O Hf O O O Hf O O O O O O Hf O O Hf O O Hf O O Hf O Hf O Hf O Hf Hf Hf O Hf O Hf O O O Hf O O O O O O O O O Hf O O Hf O Ta O O Ta O O O O O O Ta O O O Al O O Ta O O Ta Ta Al O O", "tags": "11100011100110011011101000011110000000100010011110101111001111101011100022111121112122111221121122212221122111211111211112212211121212112211111211111111111111111111111111", "positions_angstrom": [[4.253, 1.851, 12.374], [8.698, 9.324, 10.96], [1.233, 6.618, 11.328], [5.177, 0.056, 7.052], [10.236, 8.836, 7.438], [8.065, 0.122, 8.751], [1.905, 2.691, 13.018], [1.851, 9.787, 10.088], [5.674, 2.116, 11.653], [1.141, 4.42, 7.831], [4.697, 5.555, 5.871], [2.693, 1.576, 12.179], [6.742, 2.148, 12.879], [2.021, 5.082, 5.467], [1.091, 3.98, 6.265], [-0.131, 7.045, 12.078], [2.692, 9.336, 11.379], [6.965, 6.523, 7.015], [9.288, 10.271, 9.766], [4.885, 4.638, 9.743], [2.327, 7.795, 11.702], [5.476, 10.496, 8.615], [1.222, 6.37, 9.702], [4.266, 1.364, 6.653], [8.49, 2.088, 7.022], [3.159, 6.142, 5.997], [2.283, 10.496, 5.681], [5.531, 9.999, 10.128], [1.637, 5.135, 11.883], [2.255, 1.832, 10.634], [7.481, 7.106, 11.848], [9.384, 10.019, 6.642], [2.674, 8.983, 6.195], [4.204, 9.258, 6.772], [2.622, 1.268, 6.665], [8.585, 3.684, 6.678], [8.774, 4.814, 7.859], [2.877, 6.382, 7.584], [1.48, 0.799, 9.672], [6.706, 0.15, 6.446], [2.934, 7.616, 5.313], [1.292, 8.655, 7.026], [0.226, 6.542, 15.168], [8.154, 0.487, 7.173], [1.854, 2.555, 6.086], [8.233, 6.956, 9.397], [3.267, 4.676, 9.482], [5.453, 3.326, 10.561], [5.309, 5.956, 10.637], [9.471, 7.399, 7.245], [1.412, 4.204, 13.175], [7.084, 4.106, 6.088], [1.939, 2.631, 19.063], [6.907, 1.234, 14.241], [6.151, 0.768, 10.892], [5.208, 7.525, 12.96], [10.009, 3.853, 5.832], [5.543, 4.683, 8.235], [2.691, 7.477, 15.129], [6.662, 10.11, 14.011], [7.782, 8.007, 10.538], [4.037, 9.671, 14.904], [1.836, 6.167, 15.319], [2.164, 1.002, 8.225], [5.988, 6.369, 12.07], [2.068, 5.464, 8.648], [10.353, 1.002, 9.956], [4.231, 9.534, 10.96], [8.498, 1.366, 14.663], [8.352, 6.4, 7.877], [6.032, 5.204, 6.761], [10.206, 9.215, 9.018], [8.68, 2.558, 23.156], [1.174, 9.419, 22.537], [1.122, 1.063, 20.974], [8.782, 0.712, 21.078], [6.397, 8.652, 10.071], [1.826, 5.662, 16.849], [2.616, 7.819, 22.986], [9.6, 4.34, 21.375], [4.313, 2.605, 20.198], [8.242, 7.857, 19.272], [9.258, 7.903, 24.8], [5.275, 2.956, 21.97], [1.204, 0.824, 24.462], [2.385, 0.783, 22.799], [9.466, 7.4, 13.854], [4.228, 4.904, 21.777], [6.028, 3.258, 16.658], [3.434, 2.601, 22.952], [7.991, 0.64, 22.951], [-0.204, 9.843, 20.868], [4.462, 8.614, 20.132], [6.115, 3.975, 23.696], [5.284, 9.704, 21.84], [9.2, 2.478, 19.352], [9.07, 6.253, 22.915], [6.517, 6.966, 24.727], [5.242, 5.839, 23.775], [5.489, 5.069, 15.652], [9.185, 9.394, 22.661], [0.809, 2.775, 22.662], [1.285, 7.871, 24.616], [6.034, 1.158, 22.36], [9.274, 0.702, 17.175], [-0.069, 6.145, 24.376], [1.028, 6.034, 22.677], [4.074, 0.554, 18.246], [5.601, 6.739, 20.673], [1.773, 4.498, 20.773], [1.197, 4.25, 24.685], [5.435, 6.018, 17.48], [9.18, 9.666, 19.152], [6.968, 8.255, 21.125], [8.02, 0.855, 18.9], [7.69, 3.767, 15.094], [8.024, 4.462, 22.917], [5.903, 1.75, 15.39], [0.306, 2.937, 20.509], [1.303, 9.821, 16.18], [0.194, 6.053, 20.778], [2.328, 4.395, 22.976], [-0.184, 2.607, 24.356], [8.038, 6.063, 20.034], [7.687, 7.762, 23.322], [9.2, 0.642, 24.644], [2.607, 7.949, 19.232], [5.723, 5.01, 19.583], [6.884, 2.466, 18.288], [6.684, 9.556, 23.32], [3.6, 4.28, 19.488], [9.221, 4.433, 24.697], [1.006, 6.761, 18.896], [4.701, 7.61, 22.538], [6.683, 6.06, 22.327], [9.874, 7.859, 20.662], [3.246, 5.986, 24.037], [3.612, 9.743, 23.224], [3.661, 8.636, 17.532], [6.252, -0.058, 19.864], [7.804, 4.141, 19.416], [2.17, 7.409, 21.092], [3.643, 0.436, 21.121], [-0.008, 9.492, 24.25], [9.55, 9.234, 14.529], [5.363, 9.562, 18.412], [1.737, -0.674, 19.343], [6.783, 10.149, 17.454], [5.498, 8.67, 14.47], [4.391, 4.032, 17.634], [9.972, 4.138, 16.462], [5.737, 7.71, 15.993], [2.216, 4.917, 14.372], [6.196, 5.052, 12.925], [2.364, -0.004, 12.518], [9.499, 3.143, 14.999], [-0.196, 4.086, 13.564], [9.184, 7.1, 17.592], [3.853, 6.318, 19.002], [2.842, 8.984, 15.988], [7.074, 3.53, 21.22], [7.871, 6.601, 14.496], [-0.322, 0.12, 15.695], [7.131, 4.924, 17.556], [0.363, 1.776, 15.083], [2.794, 0.984, 19.533], [-0.021, 5.773, 17.491], [6.815, 5.211, 14.526], [-0.405, 4.766, 19.03], [6.248, 7.636, 18.619]]}, "run_times": ["melt and quench of 2 cells with the learned potential PET-MAD, 64 runs (170 atoms): 2,696 to 5,265 s each on 4 vCPUs (AMD EPYC, Intel Xeon).", "r²SCAN relaxation, 128 runs (170 atoms): 122 to 1,030 s each on 16 vCPUs (AMD EPYC, Intel Xeon).", "HSE06 single point, 4 runs (170 atoms): 577 to 1,175 s each on 16 vCPUs (Intel Xeon)."]}